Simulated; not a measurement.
{"formula": "BaAg2SiSeS3", "space_group": "Cm", "property": "band gap", "method": {"name": "HSE06, without phonons or spin–orbit coupling, but for the values that name the coupling", "program": "dft", "known_error": "In our tests on 80 compounds of Cu or Ag, HSE06 missed the measured gap by 0.35 eV on average, and was usually too narrow."}, "notes": ["Coordinates of k are in the reciprocal axes of the conventional cell."], "structure": {"cell": {"a": 8.16, "b": 9.604, "c": 6.309, "beta": 129.42}, "sites": [["Ag", "4b", 0, 0.2435, 0], ["Ba", "2a", 0.4983, 0, 0.4867], ["Si", "2a", 0.0175, 0, 0.5126], ["Se", "2a", 0.6711, 0, 0.1231], ["S", "2a", 0.0391, 0, 0.8673], ["S", "4b", 0.16, 0.1837, 0.5062]], "relaxed_in": "r²SCAN", "starting_structure": "a calculated one from the Open Quantum Materials Database"}, "values": {"band_gap_eV": 1.82, "gap_type": "indirect", "valence_top_at": "zone-boundary point k = (1, 0, −0.5)", "conduction_bottom_at": "Γ", "least_direct_gap_eV": 2.43, "least_direct_gap_at": "zone-boundary point k = (1, 0, −0.5)", "band_gap_with_spin_orbit_eV": 1.81}, "ground_state": {"method": "r²SCAN", "program": "dft", "energy_above_hull_meV_per_atom": 7, "band_gap_eV": 1.25, "magnetic_order": "none"}, "notes_on_the_results": {"notes": ["The gap with spin–orbit coupling is HSE06's, less the 0.01 eV that the coupling takes from the gap in r²SCAN on this structure."]}, "run_times": {"this_property": ["HSE06 single point with band energies (8 atoms, 90 k-points, bands at 2 k-points): 29 s on 16 vCPUs (AMD EPYC).", "r²SCAN+SOC single point with band energies (8 atoms, 60 k-points, with a search for the band edges over many further k-points): 34 s on 16 vCPUs (AMD EPYC).", "Together these used 17 vCPU-minutes.", "Of these, the runs added for a study of the band edges with spin–orbit coupling (methods run: r²SCAN+SOC) used 9.1 vCPU-minutes.", "A calculation may also rest on runs that weren't added for it."]}}